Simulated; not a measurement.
{"formula": "Mg8Cu", "space_group": "I4/mmm", "property": "Bader charges", "method": {"name": "r²SCAN, with Bader's analysis of the density", "program": "our DFT code", "known_error": "In our tests on over 100 crystals, our DFT code's and VASP's mean charges of an element differed by 0.01 e in the median, and by about 0.3 e at most, in perchlorates, where our DFT code's match a calculation with all the electrons."}, "notes": ["Sites are numbered by element in the order of the structure's list, and are given only where an element's atoms differ by 0.05 e or more.", "A Bader charge is not an oxidation state: in a salt it's usually smaller, and in an alloy it also counts how the atoms share the space.", "Our own script averages the atoms' charges, and gives any maximum of the density on a bond between two like atoms of a non-metal or metalloid to those atoms.", "Electrons between the atoms, as in an electride, count as an atom's unless the density has a maximum there."], "values": {"mean_charges_e": {"Mg": 0.37, "Cu": -2.86}, "charges_of_unlike_sites_e": {"Mg1": 1.06, "Mg2": -0.31}, "mean_basin_volumes_Å3": {"Mg": 18.1, "Cu": 40.1}, "electrons_outside_the_atoms_per_formula_unit": 0.1}, "structure": {"cell": {"a": 10.348, "c": 3.477}, "sites": [["Mg", "8h", 0.3476, 0.3476, 0], ["Mg", "8i", 0.3334, 0, 0], ["Cu", "2a", 0, 0, 0]], "relaxed_in": "r²SCAN", "starting_structure": "a calculated one from the Alexandria database"}, "ground_state": {"method": "r²SCAN", "program": "our DFT code", "energy_above_hull_meV_per_atom": 69, "magnetic_order": "none"}, "notes_on_the_results": {"notes": ["The density has maxima away from the nuclei, whose 0.10 electrons per formula unit belong to no atom."]}, "run_times": {"this_property": ["Our DFT code, r²SCAN single point with Bader charges (9 atoms, 648 k-points): 26 s on 4 vCPUs (AMD EPYC)."]}}